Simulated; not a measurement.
{"formula": "CsTlHgCl4", "space_group": "P2_1/m", "property": "effective masses", "method": {"name": "r²SCAN+rVV10 without spin–orbit coupling or phonons, as the bare bands' conductivity masses, averaged over each edge's carriers at 300 K", "program": "The DFT code and BoltzTraP2 26.3.1", "known_error": "In our tests against HSE06 with spin–orbit coupling, r²SCAN's mean masses were 8% off for the electrons of 12 semiconductors and 13% off for the holes of nine, which were mostly too light."}, "notes": ["A carrier's mass is the harmonic mean over directions.", "The distance to the next band is the least at one k-point, among the states within 0.1 eV of the edge.", "Coordinates of k are in the reciprocal axes of the conventional cell.", "The remaining notes are on the crystal's structure and ground state.", "Without spin–orbit coupling, the gap in r²SCAN+rVV10 of a halide of Tl or Pb is typically about 10% too narrow."], "caution": "The crystal's structure or ground state is in some doubt; see the notes after the results.", "values": {"electron_mass_mₑ": 1.8, "electron_masses_by_direction_mₑ": {"along b": 1.1, "at 6° from c": 1.7, "at 6° from the normal to the bc plane": 7.0}, "electron_density_of_states_mass_mₑ": 2.6, "effective_density_of_conduction_states_at_300_K_per_cm3": 1e+20, "conduction_bottom_at": "Γ", "distance_to_the_next_conduction_band_eV": 0.22, "hole_mass_mₑ": 2.5, "hole_masses_by_direction_mₑ": {"at 4° from a": 1.1, "along b": 4.0, "at 4° from the normal to the ab plane": 11}, "hole_density_of_states_mass_mₑ": 4.2, "effective_density_of_valence_states_at_300_K_per_cm3": 2.2e+20, "valence_top_at": "near k = (0.5, 0.24, −0.01)", "distance_to_the_next_valence_band_eV": 0.0}, "structure": {"cell": {"a": 6.262, "b": 7.294, "c": 10.547, "beta": 115.77}, "sites": [["Cs", "2e", 0.1872, 0.25, 0.4198], ["Tl", "2e", 0.35, 0.25, 0.9926], ["Hg", "2e", 0.724, 0.25, 0.8027], ["Cl", "2e", 0.8364, 0.25, 0.6105], ["Cl", "2e", 0.9023, 0.25, 0.0625], ["Cl", "4f", 0.5757, 0.0145, 0.2558]], "relaxed_in": "r²SCAN+rVV10", "starting_structure": "a calculated one from the Alexandria database"}, "ground_state": {"method": "r²SCAN+rVV10", "program": "dft", "energy_above_hull_meV_per_atom": 36, "magnetic_order": "none"}, "notes_on_the_results": {"notes": ["The remaining notes are on the crystal's structure and ground state.", "The crystal's relaxation moved far from the starting structure."]}, "run_times": {"this_property": ["r²SCAN+rVV10 single point with band energies, 5 runs (14 atoms, 24 k-points): from 8 s (bands at 44 k-points) to 41 s (bands at 320 k-points) on 16 vCPUs (Intel Xeon), summing to 1.9 min.", "r²SCAN+rVV10 single point with band energies, 2 runs (14 atoms, 24 k-points): 14 s (bands at 5 k-points) and 15 s (bands at 1 k-point) on 4 vCPUs (Intel Xeon).", "BoltzTraP2, band interpolation and Boltzmann transport (14 atoms, 6 bands, 543 irreducible k-points): 18 s on 4 vCPUs (AMD EPYC).", "Together these used 33 vCPU-minutes."]}}